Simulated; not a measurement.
{"formula": "MnTiO3", "space_group": "C2/m", "property": "orbital make-up of the electronic states", "method": {"name": "r²SCAN+U (U = 1.7 eV on Mn and 1.4 eV on Ti), with Löwdin's projections of the states", "program": "our DFT code", "known_error": "In our tests on eleven compounds of Cr to Ni, VASP's U, which acts on other orbitals than our DFT code's, gave the d states 1 to 9 points more of the valence edge, in one made the lowest empty state another band's, and moved the d states' centre up by up to 0.4 eV and the anion's p down by up to 0.6 in the five where those were compared, while another choice of orbitals often changes a share by 10 to 60% of itself."}, "notes": ["Our DFT code projects the states on free atoms' orbitals, made orthogonal by Löwdin's method, and our own script averages over energy, so counts and shares are approximate.", "A shell's centre is the mean energy of the middle 80% of its filled states, over all its element's atoms, and its marks are the means around their 10% and 90% points. Its count includes its share of the bonds, so a formally empty shell has one too.", "What a shell has below the lowest energy that is counted, as in the 2s bands of N, O and F, is left out, so its count can be short.", "Energies are from the valence-band top, and states are counted down to −12 eV. A shell may have gaps between its marks, so its centre is a mean and needn't be a level. Weight in a distant band can pull a mark far out, and the centre too.", "The U lowers the filled states of the shell that it acts on and raises the empty ones, so these figures depend on its size.", "The shares of the highest filled and the lowest empty state are means over any states that are degenerate with them. Those within 0.3 eV can differ, since a flatter band nearby can outweigh that state.", "The rest of the states lies in shells that aren't named, such as most elements' outer s, or in no orbital, as between the atoms. Most metals' empty p shells aren't projected on, so their neighbours' counts and shares take in part of that weight.", "The remaining notes are on the crystal's structure and ground state.", "In our tests on oxides of divalent Mn or Ni, the gap in r²SCAN with a U was mostly too narrow, by up to 1.8 eV.", "r²SCAN+U can choose the wrong magnetic order, or give one to a crystal that really has none."], "caution": "The crystal's structure or ground state is in some doubt; see the notes after the results.", "values": {"filled_shells": {"Mn 3d": {"electrons_per_atom": 5.1, "centre_eV": -2.32, "lower_mark_eV": -4.6, "upper_mark_eV": -0.4}, "Ti 3d": {"electrons_per_atom": 2.0, "centre_eV": -3.9, "lower_mark_eV": -5.2, "upper_mark_eV": -1.5}, "O 2p": {"electrons_per_atom": 5.0, "centre_eV": -3.35, "lower_mark_eV": -5.1, "upper_mark_eV": -1.2}}, "shares_within_0.3_eV_of_the_valence_band_top_percent": {"Mn 3d": 46, "O 2p": 44, "Ti 3d": 7, "the rest": 3}, "shares_within_0.3_eV_of_the_conduction_band_bottom_percent": {"Ti 3d": 82, "O 2p": 8, "Mn 3d": 5, "the rest": 4}, "shares_of_the_highest_filled_state_percent": {"Mn 3d": 47, "O 2p": 46, "Ti 3d": 4, "the rest": 3}, "shares_of_the_lowest_empty_state_percent": {"Ti 3d": 83, "Mn 3d": 7, "O 2p": 5, "the rest": 4}}, "structure": {"cell": {"a": 11.527, "b": 3.377, "c": 6.071, "beta": 97.27}, "sites": [["Mn", "4i", 0.1387, 0, 0.3697], ["Ti", "4i", 0.3827, 0, 0.1197], ["O", "4i", 0.1611, 0, 0.9952], ["O", "4i", 0.3247, 0, 0.3877], ["O", "4i", 0.4616, 0, 0.7814]], "relaxed_in": "r²SCAN+U (U = 1.7 eV on Mn and 1.4 eV on Ti)", "starting_structure": "a calculated one from the Alexandria database"}, "ground_state": {"method": "r²SCAN+U", "program": "our DFT code", "energy_above_hull_meV_per_atom": 78, "magnetic_order": "antiferromagnetic"}, "notes_on_the_results": {"notes": ["The remaining notes are on the crystal's structure and ground state.", "The crystal lies 78 meV per atom above another structure of this formula, a measured one (COD 9007384) in space group R-3."]}, "run_times": {"this_property": ["Our DFT code, r²SCAN+U single point with density of states (20 atoms, 80 k-points, 810-point k-mesh for the density of states, spin-polarised): 56 s on 16 vCPUs (AMD EPYC)."]}}